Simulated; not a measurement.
{"formula": "Ca2NiRuO6", "space_group": "C2/m", "property": "magnetic ground state among collinear orders", "method": {"name": "r²SCAN+U (U = 2.4 eV on Ni)", "program": "dft", "known_error": "On oxides and halides with a U in our tests, it told rightly whether a magnet has a net moment or is an antiferromagnet in 158 of 184, missed measured ordered moments by 0.3 μB on average, and gave an order to 10 of 11 that really have none. Its competing phases and elements may have used any of our builds. Put on one zero, their energies agreed within 0.13 meV per atom in nine of ten, but about one magnetic run in fifty ended in another state."}, "notes": ["The moments are spins alone, and a site's is that within a sphere whose radius is about 0.4 of its atom's shortest bond. That holds only a third to three quarters of a 4d or 5d ion's spin.", "A label such as O1 counts that element's sites, in the structure's order.", "The polarisation is averaged over about 0.1 eV."], "caution": "Some of these results are doubtful; see the notes after them.", "values": {"magnetic_order": "ferromagnetic", "kind_of_order_is_decided_in_this_method": false, "net_moment_μB_per_formula_unit": 4.0, "magnetisation_T": 0.41, "site_moments_μB": {"Ni": 1.67, "Ru": 1.16, "O1": 0.12, "O2": 0.1}, "spin_polarisation_at_fermi_level_percent": 100, "whole_band_gap_of_the_insulating_spin_eV": 1.33, "list_of_orders": [{"order": "parallel spins", "energy_meV_per_magnetic_atom": 0}, {"order": "spins opposed in half of the Ni–Ru pairs at 3.81 Å, half at 3.85 Å and 2/3 of the Ni–Ni pairs at 5.40 Å", "energy_meV_per_magnetic_atom": 3.0}, {"order": "spins opposed in none of the Ni–Ru pairs at 3.81 Å, 1/4 at 3.85 Å and 1/3 of the Ni–Ni pairs at 5.40 Å", "energy_meV_per_magnetic_atom": 5.0}, {"order": "Ni opposed to Ru (spins opposed in all of the Ni–Ru pairs at 3.81 Å, all at 3.85 Å and none of the Ni–Ni pairs at 5.40 Å)", "energy_meV_per_magnetic_atom": 16.2}]}, "structure": {"cell": {"a": 9.35, "b": 5.411, "c": 5.467, "beta": 125.38}, "sites": [["Ca", "4i", 0.2502, 0, 0.7348], ["Ni", "2a", 0, 0, 0], ["Ru", "2d", 0, 0.5, 0.5], ["O", "4i", 0.2599, 0, 0.1654], ["O", "8j", 0.0533, 0.2541, 0.3112]], "relaxed_in": "r²SCAN+U (U = 2.4 eV on Ni)", "starting_structure": "a calculated one from the Alexandria database"}, "ground_state": {"method": "r²SCAN+U", "program": "dft", "energy_above_hull_meV_per_atom": 21}, "notes_on_the_results": {"notes": ["By their coarse meshes of k-points, the list's energies can be several meV off.", "In r²SCAN the crystal comes out antiferromagnetic instead.", "The magnetic order is undecided, since the lowest states are too close to rank with confidence. One of them has opposed spins and no net moment, and the values are for another. The pairs that O bridges at over 140° are Ni–O–Ru at 3.81 Å (150°) and 3.85 Å (156°).", "This is the lowest state found from 11 collinear starts. The list's distances and energies, per Ni or Ru atom, are from rougher runs with fewer k-points, on the structure relaxed from parallel spins. With the two compared states relaxed and with the full k-points, the best other state lies 0.6 meV per Ni or Ru atom higher. The list leaves out further states, from +5.9 up.", "The electrons with a U may settle in several states, and this is the lowest that a search found in this cell.", "It is a half-metal, with its gap in the minority spin.", "The crystal comes out as a metal with its U, which suits insulators: a U favours moments, and an order of charges or orbitals that would open a gap can be missed.", "The ground state leaves out spin–orbit coupling, which is strong on Ru, and can change or remove the moments, and with them the order and any gap."]}}